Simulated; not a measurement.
{"formula": "Hg2MoO4", "space_group": "P2_1/c", "property": "relaxed structure and formation energy", "method": {"name": "r²SCAN+rVV10", "program": "dft", "known_error": "On layered crystals in our tests, it missed measured formation enthalpies by 0.08 eV per atom and volumes by 1.9% on average. Its competing phases and elements may have used any of our builds. Put on one zero, their energies agreed within 0.13 meV per atom in nine of ten, but about one magnetic run in fifty ended in another state."}, "notes": ["A learned potential took the relaxation's first steps, and DFT finished it. No distortion of lower symmetry was looked for, except any that an order of spins or orbitals brings, so the crystal may be unstable against one.", "The values with spin–orbit coupling rest on a further run, with no atom moved. All the others leave it out.", "The hull is built from a list of measured and predicted phases of these elements, in the same method. Most of those were relaxed by a learned potential and then loosely by DFT, which in a few left the potential's cell as it was.", "In our tests the cohesive energies of 22 transition metals missed by 0.4 eV per atom on average, and a compound carries its elements' errors in proportion.", "A label such as Hg1 counts that element's sites, in the structure's order.", "The formation energy is relative to solid Hg, bcc Mo and O₂ molecules.", "The gap in r²SCAN+rVV10 is typically 20 to 30% too narrow, by our tests."], "structure": {"cell": {"a": 5.149, "b": 8.934, "c": 10.768, "beta": 101.25}, "sites": [["Hg", "4e", 0.0595, 0.2091, 0.4193], ["Hg", "4e", 0.157, 0.6201, 0.4404], ["Mo", "4e", 0.4712, 0.5472, 0.7825], ["O", "4e", 0.1971, 0.0804, 0.2753], ["O", "4e", 0.2841, 0.0105, 0.5848], ["O", "4e", 0.3547, 0.7299, 0.7938], ["O", "4e", 0.3963, 0.0435, 0.8597]], "relaxed_in": "r²SCAN+rVV10", "before_relaxation": {"source": "a calculated one from the Materials Project", "space_group": "P2_1/c", "cell": {"a": 5.168, "b": 9.118, "c": 10.941, "beta": 100.96}, "sites": [["Hg", "4e", 0.0564, 0.2096, 0.4214], ["Hg", "4e", 0.1576, 0.6226, 0.4375], ["Mo", "4e", 0.469, 0.5417, 0.7833], ["O", "4e", 0.2037, 0.0882, 0.2786], ["O", "4e", 0.2851, 0.0113, 0.5866], ["O", "4e", 0.3428, 0.7184, 0.7916], ["O", "4e", 0.3992, 0.0353, 0.857]]}}, "values": {"formation_energy_eV_per_atom": -1.381, "energy_above_hull_meV_per_atom": 20, "cohesive_energy_eV_per_atom": 4.08, "band_gap_eV": 2.12, "gap_is_direct": true, "least_direct_gap_eV": 2.12, "density_g_per_cm3": 7.67, "volume_Å3_per_atom": 17.35, "magnetic_order": "none", "formation_energy_with_spin_orbit_eV_per_atom": -1.374, "band_gap_with_spin_orbit_eV": 2.11, "least_direct_gap_with_spin_orbit_eV": 2.11, "dimensions_of_bonding": 2, "is_polar": false, "nearest_neighbours_Å": {"Mo–O": 1.74, "Hg–O": 2.16}, "neighbours": {"Hg1": "4 O (1 at 2.16 and 3 at 2.62 to 2.86 Å) and 1 Hg at 2.55 Å [HgO₄, all to one side, with angles of 73 to 147°; 1 more O at 2.96 Å]", "Hg2": "3 O (1 at 2.20, 1 at 2.44 and 1 at 2.68 Å) and 1 Hg at 2.55 Å [HgO₃, with angles of 77, 79 and 85°; 1 more O at 2.91 Å]", "Mo": "4 O at 1.74 to 1.80 Å [MoO₄ tetrahedron, angles 106 to 112°]", "O1": "1 Mo at 1.80 Å and 2 Hg at 2.16 and 2.68 Å", "O2": "1 Mo at 1.74 Å and 2 Hg at 2.62 and 2.64 Å", "O3": "1 Mo at 1.75 Å and 2 Hg at 2.44 and 2.86 Å", "O4": "1 Mo at 1.79 Å and 1 Hg at 2.20 Å (Mo–O–Hg 133°)"}, "shortest_distances_of_other_pairs_Å": {"Hg–Mo": 3.62}, "lowest_mixture_of_other_formulas": [{"formula": "HgMoO4", "space_group": "C2/c", "share_of_atoms": 0.857, "formation_energy_eV_per_atom": -1.613, "structure_is_from": "the Materials Project"}, {"formula": "Hg", "share_of_atoms": 0.143}], "energy_above_that_mixture_meV_per_atom": 1}, "notes_on_the_results": {"notes": ["Through its 4 O, Hg1 shares edges with 2 Hg, and corners with 4 Mo. Through its 3 O, Hg2 shares an edge with 1 Hg, and corners with 3 Mo. Through its 4 O, Mo shares corners with 7 Hg.", "The strongest bonds, judged by their lengths, form layers, and the shortest contact between those is Hg–O at 2.62 Å.", "The crystal lies 20 meV per atom above another structure of this formula, one from the Materials Project in space group C2/c. That structure has a formation energy of −1.400 eV per atom and 16.0 Å³ per atom, and is listed with 14 atoms in its primitive cell. On its own mesh of k-points, that structure's gap is 2.0 eV in r²SCAN+rVV10. The Materials Project or the COD lists a sample in that space group.", "No moments survive from a start with parallel spins.", "The band gap is direct, at the zone-boundary point k = (0.5, 0, 0). Here k is in the reciprocal axes of the conventional cell."]}, "run_times": {"relaxation_and_ground_state": ["r²SCAN+rVV10 single point, 2 runs (28 atoms): 28 s (16 k-points) and 62 s (20 k-points, spin-polarised) on 4 vCPUs (Intel Xeon).", "r²SCAN+rVV10 relaxation, 2 runs (28 atoms): 20 s (84 k-points, 2 steps) and 34 s (20 k-points, 11 steps) on 16 vCPUs (Intel Xeon).", "r²SCAN+rVV10 single point with band energies (28 atoms, 24 k-points, bands at 75 k-points): 3 s on one H100 GPU.", "r²SCAN+rVV10 single point with band energies (28 atoms, 24 k-points, bands at 5 k-points): 38 s on 4 vCPUs (Intel Xeon).", "r²SCAN+rVV10+SOC single point with band energies (28 atoms, 16 k-points, bands at 12 k-points): 25 s on 16 vCPUs (AMD EPYC).", "Together these used 30 vCPU-minutes and 3 s of an H100."]}}